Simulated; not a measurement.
{"formula": "ErCd2", "space_group": "P6/mmm", "property": "plasma frequency and Fermi velocity", "method": {"name": "r²SCAN", "program": "Our DFT code and BoltzTraP2 26.3.1", "known_error": "In our tests on 28 metals, its plasma frequencies missed the measured ones by 13% in the median and were mostly too high, most of all in the magnets Fe and FeSn, at 1.7 and 2.6 times the measured."}, "notes": ["BoltzTraP2 interpolated the bands from 560 irreducible k-points. The sums over the Fermi surface are at 300 K, without spin–orbit coupling. The plasma frequency is Drude's, unscreened. All electrons are taken to have one mean free path λ, which isn't calculated. Correlations that make electrons heavier are left out.", "The remaining notes are on the crystal's structure and ground state.", "Er is calculated as trivalent, with its 4f electrons held in the core, so their moment and levels are left out. Its PAW file is pslibrary's, regenerated with an added f projector that was set by agreement with VASP."], "structure": {"cell": {"a": 4.88, "c": 3.426}, "sites": [["Er", "1a", 0, 0, 0], ["Cd", "2d", "1/3", "2/3", 0.5]], "relaxed_in": "r²SCAN", "starting_structure": "a calculated one from the Materials Project"}, "values": {"plasma_frequency_eV": 5.66, "rms_fermi_velocity_1e5_m_per_s": 6.84, "resistivity_times_mean_free_path_1e-16_ohm_m2": 11.3, "lowest_plasma_frequency_eV": 5.04, "highest_plasma_frequency_eV": 6.73, "resistivity_times_mean_free_path_along_best_axis_1e-16_ohm_m2": 7.84, "resistivity_times_mean_free_path_along_worst_axis_1e-16_ohm_m2": 14.4}, "ground_state": {"method": "r²SCAN", "program": "our DFT code", "energy_above_hull_meV_per_atom": 0, "magnetic_order_without_4f_moments": "none"}, "notes_on_the_results": {"notes": ["The plasma frequency is 5.04 eV in the ab plane and 6.73 along c, with a root mean square of 5.66. On their own k-mesh, these sums have 0.62 states per eV and atom at the Fermi level.", "The resistivity times λ is 14.4 × 10⁻¹⁶ Ω m² in the ab plane and 7.84 along c, with a harmonic mean of 11.3."]}, "run_times": {"this_property": ["Our DFT code, r²SCAN single point with band energies, 5 runs (3 atoms, 768 k-points): from 8 s (bands at 240 k-points) to 15 s (bands at 560 k-points) on 4 vCPUs (AMD EPYC), summing to 56 s.", "BoltzTraP2, band interpolation and Boltzmann transport, 3 runs (3 atoms, 4 bands): from 9 s (240 irreducible k-points) to 11 s (112 irreducible k-points) on 4 vCPUs (AMD EPYC), summing to 30 s.", "Together these used 5.7 vCPU-minutes."]}}